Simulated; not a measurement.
{"formula": "AlWO4", "space_group": "C2/m", "property": "Raman spectrum", "method": {"name": "harmonic modes at Γ, from force constants and Born charges by perturbation theory in r²SCAN+U, and Raman tensors by perturbation theory in r²SCAN, with Placzek's formula for a powder's areas at 532 nm and 300 K, off resonance", "program": "The DFT code, with our own scripts for the modes, their symmetries and their areas", "known_error": "In our tests on 40 insulators, half of 110 measured Raman lines were met within 1.4%, and nine in ten within 7%; the line of largest area was the one that is measured strongest in 8 of 10 crystals (whose spectra we took from memory), and no efficiency was set against a measured one."}, "notes": ["Strongest means of largest area. Widths aren't calculated, and a narrow line may stand taller.", "The values leave out spin–orbit coupling.", "The remaining notes are on the crystal's structure and ground state.", "In our tests on oxides, the gap in r²SCAN with a U missed measured ones by 0.5 eV on average, and was about as often too wide as too narrow."], "caution": "Some of these results are doubtful; see the notes after them.", "structure": {"cell": {"a": 9.114, "b": 5.726, "c": 4.563, "beta": 92.34}, "sites": [["Al", "4i", 0.2393, 0, 0.5107], ["W", "4g", 0, 0.272, 0], ["O", "4i", 0.0972, 0, 0.8008], ["O", "4i", 0.3849, 0, 0.2219], ["O", "8j", 0.1506, 0.2544, 0.3028]], "relaxed_in": "r²SCAN+U (U = 3 eV on W)", "starting_structure": "a measured one from the Crystallography Open Database"}, "values": {"lines_allowed_by_symmetry": 18, "strongest_line_cm-1": 256, "strongest_line_percent_of_area": 29, "strongest_line_efficiency_1e-9_per_cm_per_sr": 640, "total_efficiency_1e-9_per_cm_per_sr": 2200, "lines": [{"frequency_cm-1": 158, "symmetry": "Bg", "area_percent_of_strongest": 35, "kinetic_energy_and_motion": "W 96%"}, {"frequency_cm-1": 163, "symmetry": "Bg", "area_percent_of_strongest": 17, "kinetic_energy_and_motion": "W 95%"}, {"frequency_cm-1": 163, "symmetry": "Ag", "area_percent_of_strongest": "<1", "kinetic_energy_and_motion": "O 100%"}, {"frequency_cm-1": 256, "symmetry": "Ag", "area_percent_of_strongest": 100, "kinetic_energy_and_motion": "W 48%, Al 32%, O 21%"}, {"frequency_cm-1": 289, "symmetry": "Ag", "area_percent_of_strongest": 44, "kinetic_energy_and_motion": "O 42%, Al 37%, W 22%"}, {"frequency_cm-1": 322, "symmetry": "Bg", "area_percent_of_strongest": 8, "kinetic_energy_and_motion": "O 99%"}, {"frequency_cm-1": 361, "symmetry": "Ag", "area_percent_of_strongest": 1, "kinetic_energy_and_motion": "Al 54%, O 43%"}, {"frequency_cm-1": 411, "symmetry": "Ag", "area_percent_of_strongest": 1, "kinetic_energy_and_motion": "Al 69%, W 26%; stretches Al–O"}, {"frequency_cm-1": 430, "symmetry": "Bg", "area_percent_of_strongest": 6, "kinetic_energy_and_motion": "O 100%; stretches Al–O"}, {"frequency_cm-1": 496, "symmetry": "Bg", "area_percent_of_strongest": 9, "kinetic_energy_and_motion": "O 56%, Al 42%; stretches W–O and Al–O"}, {"frequency_cm-1": 498, "symmetry": "Ag", "area_percent_of_strongest": 22, "kinetic_energy_and_motion": "O 100%"}, {"frequency_cm-1": 524, "symmetry": "Bg", "area_percent_of_strongest": 7, "kinetic_energy_and_motion": "O 53%, Al 46%; stretches Al–O"}, {"frequency_cm-1": 529, "symmetry": "Ag", "area_percent_of_strongest": 3, "kinetic_energy_and_motion": "O 94%; stretches Al–O"}, {"frequency_cm-1": 570, "symmetry": "Bg", "area_percent_of_strongest": "<1", "kinetic_energy_and_motion": "O 97%; stretches W–O"}, {"frequency_cm-1": 632, "symmetry": "Ag", "area_percent_of_strongest": 13, "kinetic_energy_and_motion": "O 98%; stretches W–O and Al–O"}, {"frequency_cm-1": 741, "symmetry": "Ag", "area_percent_of_strongest": 4, "kinetic_energy_and_motion": "O 98%; stretches W–O and Al–O"}, {"frequency_cm-1": 768, "symmetry": "Bg", "area_percent_of_strongest": 2, "kinetic_energy_and_motion": "O 91%; stretches W–O"}, {"frequency_cm-1": 895, "symmetry": "Ag", "area_percent_of_strongest": 66, "kinetic_energy_and_motion": "O 100%; stretches W–O and Al–O"}], "optical_modes_by_where_symmetry_allows_them": {"Raman": "10Ag + 8Bg", "infrared": "6Au + 9Bu"}, "mean_electronic_permittivity": 5.32}, "ground_state": {"method": "r²SCAN+U", "program": "dft", "energy_above_hull_meV_per_atom": 0, "magnetic_order": "none"}, "notes_on_the_results": {"notes": ["With a least direct gap of only 1.44 eV in r²SCAN, the Raman strengths are rough, and in our test a gap of 1.2 eV gave ZnO the wrong strongest line. They grow fast as a gap narrows, so any error in the gap shows in them, and a laser of 2.33 eV that is near the real gap, or above it, gives other strengths, by resonance.", "A separate calculation of its harmonic spectrum, by frozen waves, found no imaginary mode at its own wavevectors.", "The remaining notes are on the crystal's structure and ground state.", "One compound that might be among its lowest competing phases, W₈O₂₁ (from the Materials Project, space group Pbam, with 116 atoms in its primitive cell), went uncalculated, so the energy above the hull may be too low."]}, "run_times": {"this_property": ["r²SCAN+U DFPT Γ-point phonons, permittivity and Born charges with their ground state (12 atoms, 120 k-points, 480-point k-mesh for the field's response in a reduced basis): 4.9 min on 16 vCPUs (AMD EPYC).", "r²SCAN DFPT Raman tensors and χ⁽²⁾ with their ground state (12 atoms, 5×5×5 k-mesh, 5×5×5 k-mesh for the density and further k-points of its own for the field's response): 69 s on 16 vCPUs (AMD EPYC).", "r²SCAN single point, 2 runs (12 atoms): 4 s (80 k-points) and 11 s (320 k-points) on 4 vCPUs.", "r²SCAN single point with band energies (12 atoms, 320 k-points, bands at 119 k-points): 8 s on 16 vCPUs (AMD EPYC).", "r²SCAN single point with band energies, 2 runs (12 atoms, 320 k-points): 13 s (bands at 9 k-points) and 16 s (bands at 34 k-points) on 4 vCPUs (AMD EPYC).", "Together these used 1.7 vCPU-hours."]}}